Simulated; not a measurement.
{"formula": "Na4ReN3", "space_group": "Cc", "property": "Bader charges", "method": {"name": "r²SCAN, with Bader's analysis of the density", "program": "our DFT code", "known_error": "In our tests on over 100 crystals, our DFT code's and VASP's mean charges of an element differed by 0.01 e in the median, and by about 0.3 e at most, in perchlorates, where our DFT code's match a calculation with all the electrons."}, "notes": ["A Bader charge is not an oxidation state: in a salt it's usually smaller, and in an alloy it also counts how the atoms share the space.", "Our own script averages the atoms' charges, and gives any maximum of the density on a bond between two like atoms of a non-metal or metalloid to those atoms.", "The values leave out spin–orbit coupling.", "The remaining notes are on the crystal's structure and ground state.", "The gap in r²SCAN is typically 20 to 30% too narrow, by our tests."], "structure": {"cell": {"a": 10.873, "b": 5.985, "c": 8.819, "beta": 114.43}, "sites": [["Na", "4a", 0, 0.1407, 0], ["Na", "4a", 0.0782, 0.3033, 0.6801], ["Na", "4a", 0.192, 0.1639, 0.4038], ["Na", "4a", 0.2766, 0.3235, 0.0701], ["Re", "4a", 0.4064, 0.1519, 0.7924], ["N", "4a", 0.055, 0.4926, 0.9118], ["N", "4a", 0.2435, 0.0192, 0.688], ["N", "4a", 0.439, 0.4237, 0.7332]], "relaxed_in": "r²SCAN", "starting_structure": "a calculated one from the Materials Project"}, "values": {"mean_charges_e": {"Na": 0.84, "Re": 1.28, "N": -1.54}, "mean_basin_volumes_Å3": {"Na": 9.6, "Re": 25.3, "N": 22.3}}, "ground_state": {"method": "r²SCAN", "program": "our DFT code", "energy_above_hull_meV_per_atom": 0, "magnetic_order": "none"}, "run_times": {"this_property": ["Our DFT code, r²SCAN single point with Bader charges (16 atoms, 189 k-points): 12 s on 16 vCPUs (AMD EPYC)."]}}